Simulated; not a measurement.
{"material": "amorphous In₆₅Sn₂₅Ge₁₀ oxide", "family": "amorphous oxide semiconductors", "design": {"base": "In", "second": "Sn", "second_percent": 25, "third": "Ge", "third_percent": 10, "fourth": null, "fourth_percent": 0}, "nominal_atomic_percent": {"Ge": 3.74, "In": 24.3, "O": 62.62, "Sn": 9.35}, "method": "One cell of this glass, which learned potentials quenched from the melt and DFT then relaxed. One cell's values scatter about the glass's. Springs kept the hot anions from pairing. So fast a quench leaves more disorder than a real glass has, and the composition may really crystallise or unmix. VASP then calculated the cells in r²SCAN+rVV10 at one k-point, without spin. A cell counts as relaxed if no force is over 0.15 eV/Å. A learned potential proposes how the ions follow a strain or a field, and directions in which it slides are pinned. That can leave one cell's modulus a fifth too high. The moduli are Voigt's averages, an upper bound. Neighbours are counted within 1.32 times the cation's usual distance to its three nearest anions, and their means are over the cations. The mean bond length averages each kind of bond's median. The formation energy is from the elements' crystals and molecules, whose runs had their own cutoff and k-meshes, with no correction. The electrons' responses are plain r²SCAN's. ε∞ is from our DFT code, by perturbation theory on a 3×3×3 mesh, with the cells as VASP had relaxed them. The ions' part of κ is VASP's, with Born charges from a finite field at one k-point. The spectrum is VASP's, of independent electrons on a 3×3×3 mesh, with the empty bands raised by HSE06's shift. Tauc's line is fitted where α is 30,000 to 200,000 per cm, and no gap is given where it ends well below the cells' lowest transitions. The index is at 633 nm, from our DFT code's ε∞, with that spectrum's dispersion.", "check_against_measurements": {"summary": "Against measurements on dense films and bulk glasses of oxides and oxynitrides, this method's mean error, and its root-mean-square error in a change, were: density 1% low and 5% (45 cases); Young's modulus 18% low and 21% (29 cases); index 1% high and 3% (34 cases); dielectric constant κ 3% low and 37% (76 cases); Tauc gap 13% low and 23% (31 cases, and 1 with no value). Over amorphous materials of all sorts, they were 1% high and 2% for 50 bond lengths, and 1% high and 13% for 53 coordination numbers. No formation energy or thermal conductivity was compared. Those cases had ε∞ from VASP's finite field at one k-point, so the index and κ with our DFT code's ε∞ haven't been compared with measurements.", "properties": {"density": {"bar": "met", "least_change_taken_as_resolved": "12%"}, "Young's modulus": {"bar": "missed, with an error in a change of 21% (23% among films), against a bar of 11% and 64% for predicting no change", "least_change_taken_as_resolved": "26%"}, "refractive index": {"bar": "missed, with an error in a change of 4.1% among films, against a bar of 3.5% and 19% for predicting no change", "least_change_taken_as_resolved": "7%"}, "dielectric constant κ": {"bar": "missed, with an error in a change of 37% (45% among films), against a bar of 15% and 90% for predicting no change", "least_change_taken_as_resolved": "57%"}, "mean bond length": {"bar": "missed, with an error in a change of 2.7% among films, against a bar of 2% and 22% for predicting no change", "least_change_taken_as_resolved": "4%"}, "mean coordination number": {"bar": "missed, with an error in a change of 13% (15% among films), against a bar of 10% and 69% for predicting no change", "least_change_taken_as_resolved": "17%"}}}, "atoms_in_the_cell": {"Ge": 4, "In": 24, "O": 62, "Sn": 9}, "density_g_per_cm3": 6.638, "youngs_modulus_gpa": 109.405, "mean_coordination": 5.676, "mean_bond_length_angstrom": 2.113, "formation_energy_ev_per_atom": -1.785, "static_dielectric_constant": 15.385, "refractive_index": 2.135, "bulk_modulus_gpa": 104.359, "shear_modulus_gpa": 41.276, "electronic_dielectric_constant": 4.319, "hse06_gap_between_levels_at_gamma_ev": 2.42, "failures": [], "structure_from_the_learned_potential": {"cubic_cell_side_angstrom": 10.861, "positions_angstrom": {"Ge": [[8.703, 9.698, 2.081], [5.313, 5.462, 8.608], [5.203, 3.736, 1.417], [5.195, 6.865, 1.645]], "In": [[10.694, 4.33, 3.944], [2.375, 7.249, 3.084], [0.346, 1.514, 1.094], [1.764, 5.654, 6.33], [4.929, 9.302, 3.55], [7.828, 7.353, 10.25], [5.522, 8.744, 7.837], [9.092, 6.15, 6.912], [2.74, 7.498, 9.23], [6.774, 3.527, 6.983], [9.839, 2.904, 8.853], [1.696, 4.418, 1.369], [2.945, 10.753, 9.133], [7.576, 4.292, 4.185], [2.738, 3.554, 9.4], [1.169, 10.353, 3.837], [0.122, 9.329, 0.173], [5.246, 6.397, 5.424], [5.796, 9.943, 0.078], [7.745, 9.546, 5.463], [10.274, 7.72, 4.312], [10.57, 8.984, 7.607], [2.665, 8.939, 6.329], [3.67, 3.817, 4.298]], "O": [[10.179, 10.696, 1.892], [1.701, 9.309, 8.251], [10.743, 3.348, 2.055], [9.968, 10.261, 9.352], [5.536, 4.69, 4.168], [9.031, 8.602, 0.746], [0.699, 8.963, 5.619], [8.028, 2.745, 2.811], [0.681, 8.547, 2.836], [6.004, 8.316, 5.752], [3.613, 1.999, 5.471], [7.457, 5.312, 6.033], [8.594, 8.752, 3.557], [9.083, 8.036, 6.117], [1.01, 7.504, 10.574], [3.798, 7.466, 7.226], [9.32, 3.332, 5.23], [2.512, 1.707, 8.352], [1.071, 6.739, 7.972], [3.493, 7.061, 1.351], [1.933, 1.02, 2.662], [6.662, 10.572, 7.108], [5.754, 0.002, 4.494], [5.373, 2.146, 7.904], [3.987, 10.403, 7.052], [3.608, 4.214, 2.232], [7.162, 0.788, 10.112], [0.653, 1.001, 5.195], [4.216, 9.052, 9.579], [8.274, 2.021, 7.72], [1.088, 4.621, 10.257], [6.464, 2.309, 5.266], [1.022, 5.717, 2.785], [6.36, 6.856, 8.666], [4.408, 10.134, 1.729], [2.176, 2.482, 0.458], [7.165, 10.576, 1.988], [9.073, 5.577, 10.831], [8.45, 0.482, 4.471], [2.22, 4.037, 7.459], [5.432, 7.361, 3.323], [6.573, 4.213, 9.012], [5.984, 5.339, 1.396], [1.636, 3.734, 4.952], [3.8, 5.633, 9.48], [10.686, 5.963, 5.379], [1.715, 10.758, 0.135], [2.994, 9.104, 4.224], [6.24, 7.924, 0.708], [6.865, 3.184, 0.645], [9.266, 10.528, 6.85], [9.411, 7.423, 8.76], [4.493, 3.422, 10.646], [4.514, 0.817, 10.436], [8.91, 5.21, 2.888], [4.998, 4.915, 6.96], [7.112, 9.212, 9.322], [0.031, 2.065, 7.351], [3.145, 6.119, 4.803], [9.61, 2.478, 10.803], [9.897, 4.812, 8.227], [5.091, 2.085, 2.326]], "Sn": [[5.989, 2.344, 9.826], [8.784, 3.935, 1.229], [8.152, 10.841, 8.583], [3.375, 0.954, 1.294], [6.861, 1.276, 3.362], [10.74, 6.085, 9.601], [9.598, 1.458, 5.873], [1.839, 2.279, 6.481], [5.186, 0.956, 6.28]]}}, "structure_relaxed_by_dft": {"cubic_cell_side_angstrom": 10.85, "positions_angstrom": {"Ge": [[8.684, 9.692, 2.079], [5.308, 5.459, 8.598], [5.192, 3.737, 1.416], [5.176, 6.863, 1.625]], "In": [[10.687, 4.327, 3.948], [2.382, 7.251, 3.078], [0.344, 1.52, 1.1], [1.764, 5.649, 6.328], [4.928, 9.302, 3.536], [7.819, 7.348, 10.243], [5.524, 8.74, 7.828], [9.069, 6.146, 6.906], [2.741, 7.49, 9.242], [6.776, 3.521, 6.98], [9.84, 2.906, 8.854], [1.684, 4.433, 1.365], [2.945, 10.735, 9.126], [7.567, 4.294, 4.18], [2.733, 3.541, 9.391], [1.171, 10.334, 3.833], [0.128, 9.32, 0.192], [5.247, 6.386, 5.416], [5.795, 9.944, 0.078], [7.742, 9.532, 5.457], [10.261, 7.689, 4.287], [10.567, 8.97, 7.6], [2.667, 8.912, 6.318], [3.668, 3.806, 4.286]], "O": [[10.158, 10.696, 1.893], [1.707, 9.294, 8.24], [10.734, 3.356, 2.059], [9.975, 10.257, 9.351], [5.53, 4.685, 4.144], [9.018, 8.596, 0.74], [0.697, 8.933, 5.602], [8.029, 2.744, 2.81], [0.676, 8.542, 2.81], [6.005, 8.303, 5.743], [3.615, 1.993, 5.468], [7.435, 5.314, 6.023], [8.574, 8.735, 3.551], [9.074, 8.025, 6.099], [1.001, 7.496, 10.561], [3.808, 7.449, 7.231], [9.305, 3.327, 5.226], [2.512, 1.693, 8.337], [1.076, 6.736, 7.969], [3.467, 7.051, 1.314], [1.929, 1.019, 2.668], [6.665, 10.567, 7.102], [5.745, 0.003, 4.493], [5.373, 2.139, 7.902], [3.986, 10.381, 7.039], [3.595, 4.214, 2.225], [7.168, 0.789, 10.11], [0.656, 0.985, 5.198], [4.22, 9.041, 9.58], [8.271, 2.018, 7.721], [1.079, 4.615, 10.24], [6.456, 2.312, 5.258], [1.018, 5.73, 2.794], [6.363, 6.852, 8.65], [4.387, 10.119, 1.722], [2.167, 2.483, 0.456], [7.143, 10.575, 1.986], [9.066, 5.572, 10.825], [8.446, 0.484, 4.464], [2.216, 4.031, 7.456], [5.376, 7.345, 3.317], [6.571, 4.21, 9.008], [5.975, 5.343, 1.367], [1.637, 3.719, 4.941], [3.795, 5.625, 9.48], [10.67, 5.948, 5.385], [1.725, 10.738, 0.143], [2.994, 9.1, 4.216], [6.237, 7.932, 0.714], [6.86, 3.178, 0.651], [9.271, 10.515, 6.846], [9.4, 7.42, 8.752], [4.487, 3.413, 10.631], [4.515, 0.822, 10.426], [8.902, 5.223, 2.89], [4.991, 4.896, 6.949], [7.115, 9.205, 9.31], [0.035, 2.075, 7.345], [3.143, 6.119, 4.804], [9.598, 2.475, 10.802], [9.89, 4.808, 8.211], [5.076, 2.085, 2.338]], "Sn": [[5.99, 2.34, 9.82], [8.772, 3.935, 1.232], [8.159, 10.829, 8.584], [3.364, 0.953, 1.292], [6.851, 1.286, 3.368], [10.726, 6.08, 9.587], [9.594, 1.454, 5.871], [1.842, 2.274, 6.474], [5.184, 0.953, 6.278]]}}, "run_times": ["r²SCAN response to a field in our DFT code, 4 runs (99 atoms): 27 to 32 s each on one H100."]}